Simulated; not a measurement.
{"formula": "Na2Nb2O5Cl2", "space_group": "I4/mmm", "property": "spin–orbit splittings at the band edges", "method": {"name": "r²SCAN with spin–orbit coupling", "program": "dft", "known_error": "In our tests on 11 semiconductors with no atom heavier than tellurium, r²SCAN's split-off energies were typically 5% under the measured ones (in Carrier and Wei, arXiv:cond-mat/0403409), while its gaps are usually too narrow, and its spin splittings have had only one test against measurement (Sakano et al., arXiv:1205.3005)."}, "notes": ["The bands, and so the gap, were made self-consistent with spin–orbit coupling, with no atom moved.", "The crystal has an inversion, which with time reversal keeps every level twofold, so no band's spins are split.", "Coordinates of k are in the reciprocal axes of the conventional cell.", "The remaining notes are on the crystal's structure and ground state.", "The gap in r²SCAN is typically 20 to 30% too narrow, by our tests."], "structure": {"cell": {"a": 3.853, "c": 23.604}, "sites": [["Na", "4e", 0, 0, 0.3281], ["Nb", "4e", 0, 0, 0.0802], ["O", "2a", 0, 0, 0], ["O", "8g", 0, 0.5, 0.0931], ["Cl", "4e", 0, 0, 0.1957]], "relaxed_in": "r²SCAN", "starting_structure": "a calculated one from the Alexandria database"}, "values": {"r²SCAN_gap_without_the_coupling_eV": 1.98, "r²SCAN_gap_with_the_coupling_eV": 1.97, "valence_top_at": "near k = (0.5, 0.5, 0.17)", "conduction_bottom_at": "Γ", "valence_spin_splitting_meV": 0, "valence_spin_splitting_coefficient_α_eV_Å": 0, "conduction_spin_splitting_meV": 0, "conduction_spin_splitting_coefficient_α_eV_Å": 0}, "ground_state": {"method": "r²SCAN", "program": "dft", "energy_above_hull_meV_per_atom": 44, "magnetic_order": "none"}, "notes_on_the_results": {"notes": ["Without the coupling, neither edge is a threefold level that lies clear of the other bands, so no split-off energy is given."]}, "run_times": {"this_property": ["r²SCAN+SOC single point with band energies (11 atoms, 49 k-points, with a search for the band edges over many further k-points): 11 s on 16 vCPUs (Intel Xeon)."]}}